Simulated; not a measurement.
{"formula": "Rb2CuV2O4(PO4)2", "space_group": "P2_1/c", "property": "lattice thermal conductivity", "of": {"temperature_K": 600}, "method": {"name": "the phonons' Boltzmann equation with three-phonon, four-phonon and isotope scattering but none by spins, and wave-like tunnelling between branches, on forces from r²SCAN", "program": "The DFT code, phono3py 4.13 and FourPhonon 1.3, with our own scripts for the force constants", "known_error": "In our tests near 300 K, some in PBEsol, crystals that were too anharmonic for this method or had imaginary modes came out at 0.3 to 4 times the measured value."}, "notes": ["The forces are those of the ferromagnetic state that was calculated, at 0 K. Heat that the spins carry is left out, and so is their scattering of phonons. That scattering would lower the lattice's part, above all where the spins are disordered. In our test at 300 K, MnF₂, MnO and MnTe, and NiO and Fe₂O₃ with a U, came out at 0.7 to 1.4 times their measured conductivities, but Cr₂O₃ at 3.4 times.", "An element's sites are numbered in the order in which the structure lists them.", "Wavevectors q are in the reciprocal axes of the conventional cell.", "The remaining notes are on the crystal's structure and ground state.", "r²SCAN can choose the wrong magnetic order, or give one to a crystal that really has none."], "caution": "Some of these results are doubtful; see the notes after them.", "structure": {"cell": {"a": 4.965, "b": 11.406, "c": 9.558, "beta": 94.31}, "sites": [["Rb", "4e", 0.07, 0.1335, 0.3923], ["Cu", "2a", 0, 0, 0], ["V", "4e", 0.4442, 0.6106, 0.7534], ["P", "4e", 0.4878, 0.6407, 0.4223], ["O", "4e", 0.1279, 0.6203, 0.7814], ["O", "4e", 0.1871, 0.6144, 0.3966], ["O", "4e", 0.3368, 0.0332, 0.1156], ["O", "4e", 0.4083, 0.0181, 0.6374], ["O", "4e", 0.4324, 0.1715, 0.923], ["O", "4e", 0.4289, 0.2429, 0.1692]], "relaxed_in": "r²SCAN", "starting_structure": "a measured one from the Crystallography Open Database"}, "values": {"conductivity_W_per_m_K": null}, "ground_state": {"method": "r²SCAN", "program": "dft", "energy_above_hull_meV_per_atom": 0, "magnetic_order": "ferromagnetic", "kind_of_order_is_decided_in_this_method": false}, "notes_on_the_results": {"notes": ["The conductivity isn't settled, since the calculation gives its phonons a mean width of 12.2% of their frequencies, which is too wide for the method, whose limit is 8%. That width may be the method's error, since the crystal has stiff bonds, with phonons up to 1139 cm⁻¹, and where such bonds swing, as in a molecular ion, this method can overstate four-phonon scattering. Without four-phonon scattering, whose calculated rates are unsure once they are so high, the mean width would be 4.8%. The fitted force constants give no imaginary phonon.", "The solution itself came to 0.79 W/(m K), as a mean over directions. That and the figures below may be far off, and count as no values. In our tests, crystals that were too anharmonic mostly came out at 0.4 to 0.9 times their measured conductivities, but CuI at 4 times. The force constants were fitted to the forces in 70 randomly displaced supercells, with Born charges found by perturbation theory with PBEsol+U, on the crystal as relaxed in that, with a U of 7 eV on Cu and 2.4 eV on V.", "By direction, the solution came to 0.69 W/(m K) along a, 0.87 along b and 0.81 along c.", "The heat capacity is 2.57 MJ/(m³ K). In displacements as large as classical thermal motion's, the cubic forces are 20% of the harmonic ones. The strongest bonds set that figure, which says little of a loosely held atom. Over all the modes, most of which carry little heat, the phonons' widths are on average 12.2% of their frequencies, and would be 4.8% without four-phonon scattering. Four-phonon collisions make 41% of the scattering of those that carry the heat.", "Half of the heat is carried by phonons below 107 cm⁻¹, and nine tenths below 576, in a spectrum that reaches 1139 and whose widest gap runs from 640 to 936. Half is carried by free paths of over 0.50 nm, in modes that hold 4.6% of the heat capacity. Half is carried by phonons that are faster than 1.3 km/s, and half by those that live longer than 0.39 ps. These medians follow whichever modes still carry the heat, so more scattering can raise them.", "By frequency, in steps of 200 cm⁻¹ from zero, the shares of the heat are 62, 21, 9, 1, 2 and 5%. By branch, counted from the lowest at each wavevector, the first 6 carry 15, 15, 7, 1, 1 and 1%, and the other 108 together 60%.", "These are the 8 modes with the largest shares of the heat on this mesh of 135 wavevectors, each with its number of equivalent wavevectors, its frequency, speed and lifetime, and their joint share: branch 3 at q = (1/9, 0, 0), ×2, 33 cm⁻¹, 3.9 km/s, 2.7 ps, 4.0%; branch 2 at q = (0, 1/3, 0), ×2, 30 cm⁻¹, 2.6 km/s, 3.5 ps, 3.3%; branch 1 at q = (0, 1/3, 0), ×2, 25 cm⁻¹, 2.3 km/s, 4.1 ps, 3.0%; branch 2 at q = (1/9, 0, 0), ×2, 18 cm⁻¹, 2.4 km/s, 4.5 ps, 2.5%; branch 1 at q = (1/9, 0, 0), ×2, 14 cm⁻¹, 1.9 km/s, 5.7 ps, 2.0%; branch 1 at q = (1/9, 1/3, 0), ×4, 30 cm⁻¹, 1.9 km/s, 2.4 ps, 1.8%; branch 2 at q = (1/9, 1/3, 0), ×4, 32 cm⁻¹, 2.3 km/s, 1.7 ps, 1.7%; branch 2 at q = (1/9, 0, 1/5), ×2, 31 cm⁻¹, 2.5 km/s, 3.4 ps, 1.7%. The modes nearest Γ also stand for the longer waves that the mesh misses, so their shares, and those of the lowest frequencies, depend on the mesh. The four-phonon rates are sampled at random, so the lifetime and share of a mode that is scattered mostly that way can be far off.", "It would be 29% higher without four-phonon scattering, the same with one isotope of each element, and the same by relaxation times, which treat every collision as resisting the flow. Tunnelling between modes gives 75% of it, or 0.59 W/(m K), which is left out of the shares of the heat above. Our own correction for the longest sound waves, which phono3py's mesh samples poorly, gives 3% of the conductivity. In grains of 100 nm, whose walls scatter every phonon, it is 0.78 W/(m K), or 99% as much. That includes 0.59 W/(m K) of tunnelling, which was calculated again with the walls' scattering added to the modes' widths. Of the heat in those grains, tunnelling aside, half is carried below 118 cm⁻¹ and nine tenths below 584, and the lowest three branches carry 36%. With tunnelling, the conductivity within such a grain is 0.68 W/(m K) along a, 0.86 along b and 0.81 along c. Tunnelling isn't calculated again for the mean values without four-phonon scattering and with one isotope of each element, but is held at 0.59 W/(m K).", "By the fitted force constants, the lowest optical mode at Γ is 42 cm⁻¹, with 58% of its kinetic energy on O (24% on O6 and 11% on O4), 19% on V and 13% on Rb; and the lowest mode of the waves that double the cell, at q = (0, 0, 1/2), is 32 cm⁻¹, moving the atoms mostly along a, with 37% of its kinetic energy on Rb, 32% on O and 13% on V. Under 40 cm⁻¹ the fit can be off by tens of cm⁻¹, and can hide a weak instability. A mode can be low because its atoms are heavy, so these shares needn't show which atom is held most loosely.", "At 600 K its phonons are strongly damped. Heat then also shifts their frequencies, which is left out, and can change the value by a third or more. The widths and the four-phonon share may be too high, and the conductivity too low, since the crystal has stiff bonds, with phonons up to 1139 cm⁻¹, and where such bonds swing, as in a molecular ion, this method can overstate four-phonon scattering.", "A separate calculation of its harmonic spectrum, by frozen waves, found no imaginary mode at its own wavevectors.", "The remaining notes are on the crystal's structure and ground state.", "The magnetic order is undecided, since the lowest states are too close to rank with confidence.", "Without a U, the gap in r²SCAN of a compound with moments on an open d shell can be several times too narrow."]}, "run_times": {"this_property": ["Drawing of randomly displaced supercells: 5 s on 4 vCPUs (AMD EPYC).", "r²SCAN single point, 74 runs (spin-polarised): from 42 s (152 atoms, 4 k-points) to 4.9 min (190 atoms, 4 k-points) on 16 vCPUs, summing to 1.8 h.", "PBEsol+U single point, 2 runs (38 atoms, 20 k-points, spin-polarised): 55 to 57 s each on 4 vCPUs (Intel Xeon).", "PBEsol+U single point (38 atoms, 72 k-points, spin-polarised): 24 s on 16 vCPUs (AMD EPYC).", "PBEsol+U search for the lowest filling of the orbitals (38 atoms, 6 k-points, spin-polarised, light settings): 2.3 min on 4 vCPUs (Intel Xeon).", "PBEsol+U relaxation (38 atoms, 20 k-points, spin-polarised, 8 steps): 31 s on 16 vCPUs (AMD EPYC).", "PBEsol+U single point with band energies, 3 runs (38 atoms, 72 k-points, spin-polarised): from 22 s (bands at 10 k-points) to 45 s (bands at 71 k-points) on 16 vCPUs (AMD EPYC), summing to 1.8 min.", "PBEsol+U DFPT permittivity and Born charges with their ground state (38 atoms, 36 k-points, further k-points of its own for the field's response, spin-polarised): 2.2 min on 16 vCPUs (AMD EPYC).", "phono3py and FourPhonon, phonon Boltzmann transport with three-phonon scattering and randomly sampled four-phonon processes, after a fit of force constants to given forces (38 atoms, 135 three-phonon q-points): 17 min on 16 vCPUs (AMD EPYC).", "Together these used 35 vCPU-hours."]}}